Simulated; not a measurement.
{"material": "amorphous Ti₀.₈Sc₀.₂O₁.₉ on Si", "family": "amorphous insulators on silicon, germanium and other cubic channels", "design": {"channel": "Si", "host": "Ti", "guest": "Sc", "share": 0.2, "nitrogen": 0}, "what": "one cell of amorphous Ti₀.₈Sc₀.₂O₁.₉", "formula": "Sc8Ti32O76", "method": "Quenched from the melt with the learned potential PET-MAD, which also gave the vibrations, and relaxed with its cell in r²SCAN (our DFT code). The gap with vibrations is from one snapshot, so its difference from the gap at rest is noisy. A gap is at Γ. It passes over one filled level for every 20 anions, and up to as many empty ones that are spread over fewer than ten atoms. Our DFT code is version 0.2.0, and VASP is version 6.6.1, in our patched build r10. PET-MAD gives forces in two ways, as the gradient of its energy and by a quicker direct prediction, which needn't agree with it. This cell was quenched with the gradient, and the glasses in the method's own check against measurements with the direct forces. The optical permittivity is from r²SCAN in VASP.", "check_against_measurements": {"summary": "This method failed its check, against internal photoemission from one group on 12 channels and photoemission from seven groups on silicon. Between channels, a change in the insulator's conduction edge over the channel's valence edge was 0.68 eV off (root mean square), where 0.5 was allowed and predicting no change gives 0.70. A change of insulator was 0.69 eV off for electrons, against 0.64, and 0.87 for holes, against 0.92. Without silica, both were about twice as far off as predicting no change. Against internal photoemission, the conduction edges of insulators other than silica lay 0.5 eV too low on silicon, on average, and 0.5 eV too high on germanium. Barriers for holes were 0.7 eV too high on average, and Al₂O₃'s and HfO₂'s on silicon 0.9 to 2.3 eV too high. Nine of the alloy channels weren't compared, SiGe among them. The channel's gap, which the barrier for electrons subtracts, is unchecked, as are the density, the permittivity and the bonds.", "properties": {}}, "caveats": ["By our own rule, a cell is partly crystallised if its cations' strongest Bragg peak is over half a perfect crystal's. Glassy ones have 0.15 to 0.4 of it, and some lie between.", "The hybrid's gaps of these glasses can miss those of real films by about 2 eV either way. Silica's is 9.9 eV against a measured 8.9 (Afanas'ev and Stesmans, 2000)."], "quench_ps": 13.8, "partly_crystallised": false, "density_g_cm3": 3.43, "optical_permittivity_zz": 4.619, "gap_ev": {"r2scan": 3.275, "hse06": 4.475, "dielectric_dependent_pbe0": 4.918, "dielectric_dependent_pbe0_with_vibrations": 4.728}, "cations": {"Sc": {"anions_around": 6.125, "median_bond_angstrom": 2.128}, "Ti": {"anions_around": 5.469, "median_bond_angstrom": 1.936}}, "largest_force_left_ev_angstrom": 0.045, "structure_from_learned_potential": {"lattice_angstrom": [[11.459, 0.0, 0.0], [0.0, 11.459, 0.0], [0.0, 0.0, 11.459]], "sites_fractional": [["Sc", 0.3132, 0.5567, 0.9902], ["O", 0.7398, 0.4816, 0.809], ["O", 0.72, 0.3409, 0.3864], ["O", 0.5272, 0.7366, 0.451], ["O", 0.4166, 0.0023, 0.5098], ["O", 0.5747, 0.3223, 0.5723], ["Ti", 0.571, 0.8693, 0.005], ["Sc", 0.7432, 0.6197, 0.0852], ["O", 0.2869, 0.7866, 0.5848], ["Ti", 0.9709, 0.8159, 0.2278], ["O", 0.545, 0.0105, 0.9347], ["O", 0.8659, 0.1281, 0.3673], ["Ti", 0.1029, 0.3667, 0.8642], ["Ti", 0.337, 0.5076, 0.7228], ["O", 0.3391, 0.5979, 0.1633], ["O", 0.1288, 0.2244, 0.7952], ["O", 0.6775, 0.0566, 0.7629], ["Ti", 0.0543, 0.5416, 0.6478], ["O", 0.4493, 0.5149, 0.361], ["O", 0.2387, 0.113, 0.6374], ["Ti", 0.6794, 0.7333, 0.3211], ["Sc", 0.7493, 0.3451, 0.2028], ["O", 0.8222, 0.5053, 0.2236], ["O", 0.5532, 0.0221, 0.3181], ["Sc", 0.8415, 0.225, 0.5128], ["Ti", 0.4245, 0.2699, 0.0496], ["O", 0.5869, 0.8897, 0.6257], ["O", 0.3269, 0.3243, 0.171], ["O", 0.1231, 0.5014, 0.2551], ["O", 0.1304, 0.9297, 0.6858], ["O", 0.1347, 0.8277, 0.2332], ["O", 0.4609, 0.4386, 0.017], ["O", 0.4792, 0.1259, 0.119], ["O", 0.3368, 0.3614, 0.6844], ["Ti", 0.0759, 0.1002, 0.6873], ["Ti", 0.2864, 0.9643, 0.5924], ["O", 0.9355, 0.3484, 0.4204], ["O", 0.9539, 0.8199, 0.3879], ["O", 0.9508, 0.053, 0.7841], ["Ti", 0.3017, 0.245, 0.3038], ["Ti", 0.5502, 0.383, 0.4097], ["O", 0.1636, 0.6384, 0.0425], ["Ti", 0.8001, 0.4769, 0.4512], ["O", 0.4198, 0.2832, 0.3989], ["O", 0.9058, 0.5874, 0.9925], ["O", 0.0794, 0.7507, 0.8495], ["Ti", 0.6214, 0.1894, 0.6731], ["Sc", 0.7408, 0.0319, 0.2877], ["O", 0.1917, 0.6023, 0.7094], ["O", 0.0248, 0.3917, 0.9953], ["Sc", 0.9805, 0.4789, 0.1484], ["Ti", 0.1951, 0.9665, 0.3105], ["Ti", 0.605, 0.415, 0.914], ["Ti", 0.5196, 0.97, 0.7707], ["O", 0.4527, 0.8634, 0.1032], ["Ti", 0.0265, 0.7015, 0.9885], ["O", 0.7656, 0.6553, 0.4354], ["O", 0.345, 0.8872, 0.3015], ["Ti", 0.8216, 0.1278, 0.8157], ["Ti", 0.9115, 0.7275, 0.5041], ["Ti", 0.188, 0.6493, 0.2278], ["O", 0.7129, 0.1716, 0.1771], ["Ti", 0.6403, 0.4512, 0.6567], ["O", 0.5888, 0.2618, 0.9872], ["O", 0.6544, 0.1081, 0.5171], ["O", 0.6913, 0.8778, 0.3979], ["O", 0.0766, 0.072, 0.2568], ["O", 0.5956, 0.6388, 0.2074], ["O", 0.7922, 0.7467, 0.216], ["O", 0.5447, 0.8133, 0.8487], ["O", 0.7999, 0.4261, 0.5974], ["O", 0.7906, 0.21, 0.6759], ["O", 0.2382, 0.4463, 0.8757], ["O", 0.0315, 0.7157, 0.6184], ["O", 0.6271, 0.6467, 0.6821], ["O", 0.6302, 0.5062, 0.4958], ["Ti", 0.1504, 0.7745, 0.7055], ["O", 0.4779, 0.1285, 0.7193], ["O", 0.619, 0.3144, 0.7805], ["Ti", 0.6309, 0.1187, 0.0514], ["Ti", 0.5372, 0.6528, 0.827], ["O", 0.7268, 0.7935, 0.0004], ["O", 0.5105, 0.4905, 0.7739], ["O", 0.8085, 0.7931, 0.6021], ["O", 0.006, 0.6648, 0.1862], ["O", 0.6049, 0.5999, 0.9569], ["O", 0.7382, 0.4298, 0.0249], ["O", 0.3869, 0.575, 0.5858], ["O", 0.3774, 0.6392, 0.852], ["O", 0.9588, 0.5613, 0.4904], ["O", 0.1498, 0.2752, 0.354], ["O", 0.8597, 0.2769, 0.882], ["O", 0.342, 0.224, 0.9332], ["O", 0.9373, 0.2986, 0.1934], ["Ti", 0.5681, 0.9837, 0.4787], ["Ti", 0.8597, 0.4305, 0.8982], ["O", 0.3715, 0.9376, 0.74], ["O", 0.3056, 0.0904, 0.2592], ["O", 0.8723, 0.9551, 0.1994], ["O", 0.7849, 0.0573, 0.9698], ["Ti", 0.4344, 0.9827, 0.2196], ["O", 0.9993, 0.1577, 0.571], ["Ti", 0.9981, 0.2006, 0.3021], ["Ti", 0.6549, 0.7557, 0.5725], ["Ti", 0.3701, 0.6887, 0.4815], ["Sc", 0.0849, 0.4311, 0.4143], ["O", 0.5721, 0.3886, 0.2332], ["O", 0.9944, 0.4632, 0.7807], ["O", 0.9613, 0.8386, 0.0436], ["O", 0.181, 0.9663, 0.4603], ["Sc", 0.3219, 0.2098, 0.7575], ["O", 0.661, 0.9594, 0.1239], ["O", 0.2495, 0.6596, 0.3736], ["Ti", 0.48, 0.5231, 0.2112], ["Ti", 0.8154, 0.9211, 0.0509], ["O", 0.1331, 0.434, 0.5771]]}, "structure_after_r2scan": {"lattice_angstrom": [[11.317, 0.235, 0.013], [0.235, 11.419, -0.045], [0.013, -0.045, 11.646]], "sites_fractional": [["Sc", 0.3096, 0.5613, 0.992], ["O", 0.7373, 0.4846, 0.8113], ["O", 0.7183, 0.3485, 0.3855], ["O", 0.5253, 0.7332, 0.4575], ["O", 0.4168, 0.0028, 0.5066], ["O", 0.5764, 0.3298, 0.5731], ["Ti", 0.5693, 0.8737, 0.999], ["Sc", 0.7403, 0.6216, 0.082], ["O", 0.2926, 0.7805, 0.5903], ["Ti", 0.9723, 0.8151, 0.2348], ["O", 0.5467, 0.0154, 0.9296], ["O", 0.8649, 0.1325, 0.3635], ["Ti", 0.1072, 0.3657, 0.8659], ["Ti", 0.3378, 0.5012, 0.7276], ["O", 0.3353, 0.5992, 0.1653], ["O", 0.1271, 0.2235, 0.7903], ["O", 0.6806, 0.0547, 0.7601], ["Ti", 0.0529, 0.5371, 0.6487], ["O", 0.4517, 0.53, 0.37], ["O", 0.2361, 0.1116, 0.6305], ["Ti", 0.6834, 0.7374, 0.3181], ["Sc", 0.7529, 0.3491, 0.2021], ["O", 0.8212, 0.5084, 0.2092], ["O", 0.5539, 0.0373, 0.3194], ["Sc", 0.8426, 0.2222, 0.5134], ["Ti", 0.417, 0.2718, 0.0427], ["O", 0.5886, 0.8909, 0.6213], ["O", 0.3214, 0.3216, 0.1673], ["O", 0.1283, 0.4922, 0.2608], ["O", 0.1332, 0.9282, 0.683], ["O", 0.1377, 0.8234, 0.2369], ["O", 0.4533, 0.4361, 0.0077], ["O", 0.4786, 0.13, 0.115], ["O", 0.3358, 0.3541, 0.6934], ["Ti", 0.0762, 0.0987, 0.684], ["Ti", 0.2909, 0.9593, 0.5918], ["O", 0.9342, 0.3473, 0.4215], ["O", 0.948, 0.8265, 0.3917], ["O", 0.9553, 0.0514, 0.7848], ["Ti", 0.3059, 0.2465, 0.3004], ["Ti", 0.5511, 0.3905, 0.4158], ["O", 0.1469, 0.625, 0.0495], ["Ti", 0.8014, 0.4763, 0.4594], ["O", 0.4252, 0.2925, 0.3926], ["O", 0.9033, 0.5881, 0.9938], ["O", 0.0816, 0.7471, 0.8432], ["Ti", 0.6236, 0.1934, 0.6698], ["Sc", 0.7399, 0.0399, 0.2851], ["O", 0.1921, 0.5959, 0.7052], ["O", 0.0235, 0.3875, 0.9941], ["Sc", 0.9878, 0.4812, 0.1478], ["Ti", 0.2038, 0.9613, 0.31], ["Ti", 0.6004, 0.4145, 0.9142], ["Ti", 0.5284, 0.9732, 0.768], ["O", 0.4485, 0.8719, 0.0933], ["Ti", 0.0238, 0.6976, 0.9757], ["O", 0.7694, 0.653, 0.427], ["O", 0.3585, 0.8864, 0.2954], ["Ti", 0.822, 0.1255, 0.8163], ["Ti", 0.9118, 0.7263, 0.5015], ["Ti", 0.1837, 0.6445, 0.2392], ["O", 0.714, 0.1766, 0.1721], ["Ti", 0.6427, 0.456, 0.6628], ["O", 0.5858, 0.2607, 0.9814], ["O", 0.6576, 0.1123, 0.5166], ["O", 0.6869, 0.8805, 0.3945], ["O", 0.0804, 0.0684, 0.2567], ["O", 0.5935, 0.6493, 0.2096], ["O", 0.7911, 0.7519, 0.2101], ["O", 0.5442, 0.8166, 0.8458], ["O", 0.8031, 0.4215, 0.6023], ["O", 0.7934, 0.2043, 0.6753], ["O", 0.2367, 0.4526, 0.8778], ["O", 0.0348, 0.7148, 0.6126], ["O", 0.6178, 0.6458, 0.6872], ["O", 0.6345, 0.514, 0.5047], ["Ti", 0.1532, 0.7708, 0.6991], ["O", 0.4829, 0.1322, 0.7157], ["O", 0.6221, 0.316, 0.779], ["Ti", 0.6321, 0.1207, 0.0492], ["Ti", 0.5282, 0.6559, 0.8324], ["O", 0.7263, 0.7935, 0.9988], ["O", 0.5073, 0.4925, 0.7792], ["O", 0.8041, 0.7798, 0.6021], ["O", 0.0044, 0.6597, 0.2147], ["O", 0.5949, 0.6034, 0.9621], ["O", 0.7349, 0.4276, 0.0216], ["O", 0.3902, 0.5626, 0.5888], ["O", 0.3676, 0.6472, 0.8553], ["O", 0.9582, 0.5576, 0.4951], ["O", 0.1528, 0.2699, 0.3553], ["O", 0.8581, 0.2742, 0.8805], ["O", 0.3316, 0.2243, 0.9306], ["O", 0.9419, 0.301, 0.1956], ["Ti", 0.5707, 0.9901, 0.4761], ["Ti", 0.8583, 0.4278, 0.9007], ["O", 0.3746, 0.9491, 0.7361], ["O", 0.3092, 0.0906, 0.2595], ["O", 0.8722, 0.957, 0.1984], ["O", 0.7855, 0.0515, 0.9697], ["Ti", 0.4424, 0.9871, 0.2161], ["O", 0.9998, 0.1516, 0.5656], ["Ti", 0.0009, 0.1995, 0.3022], ["Ti", 0.6471, 0.748, 0.574], ["Ti", 0.3735, 0.6743, 0.4846], ["Sc", 0.0851, 0.4267, 0.417], ["O", 0.5713, 0.4011, 0.2329], ["O", 0.9961, 0.4636, 0.7839], ["O", 0.9637, 0.829, 0.0487], ["O", 0.1876, 0.9574, 0.4564], ["Sc", 0.3185, 0.1981, 0.7572], ["O", 0.6556, 0.9624, 0.1241], ["O", 0.2442, 0.6552, 0.3829], ["Ti", 0.4814, 0.5366, 0.2207], ["Ti", 0.8148, 0.917, 0.0544], ["O", 0.1305, 0.4246, 0.5795]]}, "run_times": ["r²SCAN and HSE06 on the channel's crystal in our DFT code (8 atoms): 26 s on 16 vCPUs (Intel Xeon).", "melt and quench of the insulator on the channel with PET-MAD, 10 runs (220 atoms): 549 to 1,225 s each on 16 vCPUs (AMD EPYC, Intel Xeon).", "r²SCAN relaxation of the stack in our DFT code, 10 runs (220 atoms): 139 to 567 s each on 16 vCPUs (AMD EPYC, Intel Xeon).", "melt, quench and vibrations of the glass with PET-MAD, on its energy's gradient, 6 runs (116 atoms): 4,211 to 4,891 s each on 4 vCPUs (AMD EPYC).", "r²SCAN relaxation of the glass in our DFT code, 6 runs (116 atoms): 177 to 601 s each on 16 vCPUs (AMD EPYC, Intel Xeon).", "levels of the glass in our DFT code, once with HSE06 and twice with dielectric-dependent PBE0, 6 runs (116 atoms): 321 to 1,067 s each on 16 vCPUs (AMD EPYC, Intel Xeon)."]}